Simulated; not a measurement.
{"formula": "Li7TaO6", "space_group": "R3", "property": "point defect", "of": {"defect": "W on Ta's site"}, "method": {"name": "DD-RSH-CAM supercell at one k-point, with the atoms held where r²SCAN left them after a search in PBEsol, and corrected for its size", "program": "VASP 6.6.1, with our DFT code for the band gap and the permittivities, and pydefect 0.10.1 for the correction", "known_error": "Seventeen donors' levels were 0.19 eV from measured ones on average, but the six deeper than 0.1 eV were 0.4 off and the worst 1.7."}, "notes": ["Charges from +1 to −3 were calculated, in a supercell of 84 atoms whose images lie 9.7 Å apart. There, at one mean-value k-point, away from Γ, VASP relaxed 19 defect structures with PBEsol, and then, with r²SCAN, the best at each charge that the defect held. A relaxation stops, often at its first step in the second functional, once it is predicted to gain under 4 meV more in the first or 8 meV in the second, and that gain is counted. One that runs out of steps may have up to 50 meV left. The size correction (after Kumagai and Oba) uses a static permittivity of 11.4 to 14.2 by axis.", "The remaining notes are on the crystal's structure and ground state.", "In a wide-gap oxide of Ti, V, Nb, Ta, Mo or W, the gap in r²SCAN is typically 0 to 15% below the measured edge of absorption, by our tests."], "caution": "Some of these results are doubtful; see the notes after them.", "values": {"stable_charges": null, "transition_levels": null}, "structure": {"cell": {"a": 5.516, "c": 14.574}, "sites": [["Li", "3a", 0, 0, 0], ["Li", "9b", 0.0059, 0.3893, 0.4619], ["Li", "9b", 0.0163, 0.7291, 0.564], ["Ta", "3a", 0, 0, 0.3475], ["O", "9b", 0.0487, 0.6766, 0.0949], ["O", "9b", 0.0555, 0.3539, 0.932]], "relaxed_in": "r²SCAN", "starting_structure": "a calculated one from the Materials Project"}, "ground_state": {"method": "r²SCAN", "program": "our DFT code", "energy_above_hull_meV_per_atom": 35, "magnetic_order": "none"}, "notes_on_the_results": {"notes": ["VASP then ran DD-RSH-CAM on five of the defect's structures and on the perfect cell, with the atoms held. Those are the states that were stable in r²SCAN or might become so, and the hybrid hasn't tested any other charge. The valence-band top is the perfect cell's highest level, moved by r²SCAN's step from its k-point to the true top, and the gap of 8.2 eV is DD-RSH-CAM's by our DFT code. These values leave out spin–orbit coupling, which narrows the ground state's gap by 0.05 eV. DD-RSH-CAM's share of exact exchange falls from 100% at short range to 31% at long range, which is the inverse of the crystal's electronic permittivity, and is half way between at 0.4 Å. Where a band edge is made of d levels whose shell isn't full, DD-RSH-CAM's gap can be far too wide: by 1 to 3 eV in the monoxides from MnO to NiO (Liu et al., 2020, J. Phys.: Condens. Matter 32, 015502). In our tests it is 0.7 eV too wide in TiO₂, whose shell is empty, and in LiCoO₂, whose cobalt has no moment, it is 6.5 eV where HSE06 gives 4.2.", "Its levels in DD-RSH-CAM aren't settled, since not every run finished soundly.", "Counting from the valence-band top, the study from r²SCAN's energies, in HSE06's gap of 6.1 eV, has (+1/0) at 3.91 eV; (0/−1) at 4.79 eV; (−1/−2) at 5.89 eV. That puts (+1/0) 2.19 eV, (0/−1) 1.31 eV and (−1/−2) 0.21 eV below HSE06's conduction-band bottom.", "These further numbers aren't settled. By DD-RSH-CAM's own states, at +1, 0, −1 and −2, (+1/0) lies 3.53 eV below the conduction-band bottom, (0/−1) lies 2.54 eV below the conduction-band bottom and (−1/−2) lies 1.38 eV below the conduction-band bottom."]}, "run_times": {"this_property": ["Our DFT code, r²SCAN DFPT permittivity and Born charges with their ground state (14 atoms, 4×4×4 k-mesh, further k-points of its own for the field's response): 6 s on 16 vCPUs (Intel Xeon).", "Our DFT code, RPA@r²SCAN dielectric matrix at one q-point with its ground state (14 atoms, 4 k-points, 1,149 empty bands, 150 eV screening cutoff): 9 s on 16 vCPUs (AMD EPYC).", "Our DFT code, DD-RSH-CAM single point (14 atoms, 50 k-points): 26 s on 16 vCPUs (AMD EPYC).", "Our DFT code, DD-RSH-CAM's screened stand-in single point with band energies (14 atoms, 50 k-points, bands at 4 k-points): 43 s on 16 vCPUs (AMD EPYC).", "Our DFT code, HSE06 single point with band energies (14 atoms, 50 k-points, bands at 4 k-points): 29 s on 16 vCPUs (AMD EPYC).", "Our DFT code, r²SCAN single point with band energies (14 atoms, 196 k-points, bands at 4 k-points): 10 s on 4 vCPUs (AMD EPYC).", "Our DFT code, r²SCAN DFPT Γ-point phonons, permittivity and Born charges with their ground state (14 atoms, 4×4×4 k-mesh, further k-points of its own for the field's response): 13 s on 16 vCPUs (AMD EPYC).", "pydefect, finite-size charge corrections, 24 runs: 1 to 3 s each on 4 vCPUs, summing to 54 s.", "Its runs, timed or not, include those on the perfect crystal, and the semilocal search for the defect's structures."]}}